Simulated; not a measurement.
{"formula": "GaSb", "crystal": "GaSb", "space_group": "F-43m", "property": "how much a point defect lowers the lattice thermal conductivity", "of": {"defect": "Ge on Sb's site", "site": "4c (0.25, 0.25, 0.25)", "charge": -1, "unpaired_electrons": 0, "guest's_distance_from_that_site_in_r²SCAN_Å": 0.0, "masses_amu": {"Ge": 72.6, "Sb": 121.8}, "1e20_per_cm3_as_percent_of_the_atoms": 0.29}, "series": ["Defects on Sb's site in GaSb, at a charge of −1, as scatterers of heat", "Ge on Sb's site in GaSb, at each charge, as a scatterer of heat", "Ge on Sb's site in different crystals, at a charge of −1, as a scatterer of heat"], "method": {"programs": "VASP 6.6.1 for the forces, phono3py 4.13 for three-phonon scattering and the Boltzmann equation, FourPhonon 1.3 for four-phonon scattering, and our own scripts for the sum over the three lowest branches, isotope scattering (by Tamura's formula), relaxations, force constants and T-matrix", "steps": ["The defect's spin and starting structure were taken from a separate search of ours in VASP, among several structures. By that search's energies in r²SCAN+rVV10, set against HSE06's band edges, this is its stable charge for Fermi levels from 0.02 to 0.88 eV above the valence-band top, in a gap of 0.88 eV.", "It was relaxed in r²SCAN in supercells of 64 and 216 sites, and from r²SCAN's structure in HSE06 and in PBEsol in 64, each at that method's own lattice constants, in a uniform background charge. Since one k-point can distort a defect in the small supercell, r²SCAN relaxed it there with 4 symmetric ones, and the force that one alone then leaves was taken out of the other two methods' relaxations. Its distances and stretching constants are given for the large supercell in r²SCAN, and for the small one in the other two.", "In each of those, force constants were calculated for the guest and its first neighbours, and for any far-moved or spin-bearing atoms and their neighbours, by moves of ±0.02 Å, with symmetry used for equivalent atoms. In r²SCAN's small supercell that was done for the nearest 17 atoms, out to about the second neighbours, and every method takes the outer ones' part from there. HSE06 and PBEsol take the change from the small supercell to the large one from r²SCAN. Further out, to about 12 Å, the change in the force constants comes from the defect's strain and the pure crystal's third-order constants.", "Each phonon's rate of scattering is the T-matrix's, which holds to all orders for one defect in an endless crystal (after Mingo and others, 2010). It's averaged over the defect's orientations, multiplied by the concentration, and added to the phonon's other rates. A rate that is given for a frequency is a weighted mean over the phonons within about 12% of it, each scaled to it as the fourth power (or within about 20% and as the square, for the pure crystal's). So near a sharp resonance it can be far from the rate at that very frequency. Mass and bonds interfere, so their separate parts don't add up to the whole. A resonance here is a frequency at which one scattering channel's phase shift rises through an odd multiple of π/2, where that channel scatters as strongly as it can. It may be sharp or very broad, and is counted only if the shift goes on by at least 0.1π before it falls back. The shifts are found with the crystal's spectrum smoothed over about 0.2% of its highest frequency, so a resonance that needs a sharper feature of that spectrum, such as a flat band's edge, isn't counted. In 200 tests on coarser grids of frequencies and wavevectors, 96% gave the same result within 3%. In the others the lowest resonance moved by up to 60%, or was found on only one grid.", "The pure crystal was relaxed in each method, at 0 K and with no thermal expansion. HSE06's was relaxed in r²SCAN with the hybrid's change in the forces and stress added, as found in a supercell of 64 atoms.", "Its harmonic force constants come from moving each atom by ±0.02 Å, in r²SCAN in a supercell of 216 atoms. HSE06's and PBEsol's are those, plus the method's own difference from r²SCAN in 64 atoms. Each supercell has one k-point, away from Γ, and a cutoff of 420 eV. The host's Ga has its d shell in the PAW core. The dipoles' long-range part has VASP's Born charges in PBEsol, and the electronic permittivity in r²SCAN from our DFT code. It's multiplied by 1.07 in HSE06 and 0.92 in PBEsol, as fitted to their distant force constants.", "Its third- and fourth-order constants were fitted to the forces in small, randomly shaken supercells, in r²SCAN and in PBEsol. HSE06 has no fit of its own. It takes r²SCAN's, with the third order multiplied by 1.07, the ratio of the two methods' cubic forces in one shaken supercell.", "The conductivity is the lattice's alone, with three-phonon, four-phonon and natural isotope scattering, and is a mean over directions unless one is named. Relaxation times were summed over a mesh of 29,791 wavevectors, except in the three lowest branches, which our own script summed over 6,000 distinct ones that crowd towards Γ. There the three- and four-phonon rates are interpolated, with the three-phonon ones near Γ calculated on meshes two and four times as fine. For longer waves than were calculated, both are taken to fall as the square of the frequency. What the full solution of the Boltzmann equation adds to the relaxation times' result was taken from a mesh of 9,261 wavevectors, and the tunnelling between branches was added."], "known_error": "This method missed our pass mark against measurements at 300 K. For 11 impurities that give few free carriers, r²SCAN's added thermal resistivity is typically off by a factor of 1.6, either way, where the mark was 1.5. The worst three are off by 2.5 to 3, and the conductivity itself typically by 22%. Of 21 pairs of their samples that differ clearly, 15 are in the right order. A twelfth impurity gave no result. It's much worse for dopants that give free carriers. For five in Si, 3C-SiC and GaN, the measured added resistivity is typically four times r²SCAN's, and can be far more, probably because the carriers' own scattering is left out. So these values aren't those of a crystal with that many free carriers. The change in the force constants is cut off beyond the nearest atoms, in every method alike. Against r²SCAN's own forces for a frozen sound wave, on ten dopants, that put the bonds' part of the scattering off by about 10% in the middle of the acoustic band, and by a typical factor of 1.5 (2.7 at worst) at the lowest frequencies tested, either way. Against published calculations of 12 defects, r²SCAN's added resistivity is within 40% for nine. For three shallow dopants it's about two to four times smaller than theirs, which we haven't explained."}, "results": {"r²SCAN": {"mean_conductivity_at_300_K_without_free_carriers_W_per_m_K": {"pure": 36.0, "1e17 per cm³": 36.0, "1e18 per cm³": 35.9, "1e19 per cm³": 35.3, "1e20 per cm³": 31.0, "1e21 per cm³": 17.7}, "defects_per_cm3_that_lower_it_by": {"a tenth": 6.8e+19, "half": 9.6e+20}, "with_1e20_defects_per_cm3": {"fall_at_300_K_percent": 14, "added_thermal_resistivity_at_300_K_m_K_per_kW": 4.4, "conductivity_at_300_K_with_part_of_the_scattering_W_per_m_K": {"the change of mass alone": 32.5, "the change of the bonds alone": 33.6}, "other_conductivities_W_per_m_K": {"at 200 K": {"pure": 58.8, "with_defects": 47.1}, "at 400 K": {"pure": 25.2, "with_defects": 22.7}, "at 600 K": {"pure": 15.2, "with_defects": 14.2}, "with boundaries that limit free paths to 20 nm, at 300 K": {"pure": 4.6, "with_defects": 4.21}, "with boundaries that limit free paths to 100 nm, at 300 K": {"pure": 11.0, "with_defects": 9.63}, "with boundaries that limit free paths to 1000 nm, at 300 K": {"pure": 23.4, "with_defects": 20.1}}, "below_which_half_of_the_heat_is_carried_by_relaxation_times_at_300_K": {"frequency_THz": {"pure": 1.2}, "free_path_nm": {"pure": 530}}, "mean_scattering_rates_of_phonons_at_300_K_per_ns": {"0.5 THz": {"by_the_defects": 0.01, "by_their_mass_alone": 0.0091, "by_their_bonds_alone": 0.0012, "in_the_pure_crystal": 1.8}, "1 THz": {"by_the_defects": 0.24, "by_their_mass_alone": 0.18, "by_their_bonds_alone": 0.061, "in_the_pure_crystal": 2.5}, "1.5 THz": {"by_the_defects": 3.8, "by_their_mass_alone": 2.1, "by_their_bonds_alone": 2.6, "in_the_pure_crystal": 15}, "2 THz": {"by_the_defects": 16, "by_their_mass_alone": 8.9, "by_their_bonds_alone": 5.1, "in_the_pure_crystal": 44}, "3 THz": {"by_the_defects": 3.0, "by_their_mass_alone": 2.7, "by_their_bonds_alone": 0.38, "in_the_pure_crystal": 50}}}, "lowest_resonance": "none up to 3.3 THz, below which over 90% of the pure crystal's heat is carried", "the_guest's_neighbours": [{"to": "4 Ga", "distance_Å": 2.46, "stretching_constant_eV_per_Å2": 6.1}], "Sb's_neighbours_in_the_pure_crystal": [{"to": "4 Ga", "distance_Å": 2.66, "stretching_constant_eV_per_Å2": 5.1}], "principal_stiffnesses_against_moving_that_atom_alone_eV_per_Å2": {"Ge": [10.3, 10.3, 10.3], "Sb in the pure crystal": [9.4, 9.4, 9.4]}}, "PBEsol": {"mean_conductivity_at_300_K_without_free_carriers_W_per_m_K": {"pure": 29.6, "1e17 per cm³": 29.6, "1e18 per cm³": 29.5, "1e19 per cm³": 29.0, "1e20 per cm³": 25.4, "1e21 per cm³": 14.9}, "defects_per_cm3_that_lower_it_by": {"a tenth": 6.6e+19, "half": "over 1e21"}, "with_1e20_defects_per_cm3": {"fall_at_300_K_percent": 14, "added_thermal_resistivity_at_300_K_m_K_per_kW": 5.5, "conductivity_at_300_K_with_part_of_the_scattering_W_per_m_K": {"the change of mass alone": 26.7, "the change of the bonds alone": 27.4}, "other_conductivities_W_per_m_K": {"at 200 K": {"pure": 49.8, "with_defects": 39.4}, "at 400 K": {"pure": 20.4, "with_defects": 18.3}, "at 600 K": {"pure": 11.8, "with_defects": 11.1}, "with boundaries that limit free paths to 20 nm, at 300 K": {"pure": 4.13, "with_defects": 3.82}, "with boundaries that limit free paths to 100 nm, at 300 K": {"pure": 9.46, "with_defects": 8.37}, "with boundaries that limit free paths to 1000 nm, at 300 K": {"pure": 19.6, "with_defects": 16.8}}, "below_which_half_of_the_heat_is_carried_by_relaxation_times_at_300_K": {"frequency_THz": {"pure": 1.2}, "free_path_nm": {"pure": 420}}, "mean_scattering_rates_of_phonons_at_300_K_per_ns": {"0.5 THz": {"by_the_defects": 0.014, "by_their_mass_alone": 0.011, "by_their_bonds_alone": 0.002, "in_the_pure_crystal": 1.9}, "1 THz": {"by_the_defects": 0.4, "by_their_mass_alone": 0.24, "by_their_bonds_alone": 0.15, "in_the_pure_crystal": 3.7}, "1.5 THz": {"by_the_defects": 6.6, "by_their_mass_alone": 3.5, "by_their_bonds_alone": 4.9, "in_the_pure_crystal": 24}, "2 THz": {"by_the_defects": 10, "by_their_mass_alone": 7.8, "by_their_bonds_alone": 2.4, "in_the_pure_crystal": 53}, "3 THz": {"by_the_defects": 3.7, "by_their_mass_alone": 2.9, "by_their_bonds_alone": 0.51, "in_the_pure_crystal": 98}}}, "lowest_resonance": "none up to 2.6 THz, below which over 90% of the pure crystal's heat is carried", "the_guest's_neighbours": [{"to": "4 Ga", "distance_Å": 2.46, "stretching_constant_eV_per_Å2": 6.0}], "Sb's_neighbours_in_the_pure_crystal": [{"to": "4 Ga", "distance_Å": 2.65, "stretching_constant_eV_per_Å2": 5.1}], "principal_stiffnesses_against_moving_that_atom_alone_eV_per_Å2": {"Ge": [9.9, 9.9, 9.9], "Sb in the pure crystal": [9.0, 9.0, 9.0]}}}, "structure": {"host": {"cell_in_Å": {"r²SCAN": {"a": 6.136}, "PBEsol": {"a": 6.127}}, "sites_in_r²SCAN": [["Ga", "4a", 0.0, 0.0, 0.0], ["Sb", "4c", 0.25, 0.25, 0.25]], "starting_structure": "a calculated one from the Materials Project"}, "the_guest's_place_in_r²SCAN_as_fractions_of_the_cell": [0.25, 0.25, 0.25], "nearby_atoms_in_r²SCAN_in_Å_from_the_guest_with_x_along_a_and_y_in_the_plane_of_a_and_b": [["Ge", 0.0, 0.0, 0.0], ["Ga", -1.42, -1.42, -1.42], ["Ga", 1.42, 1.42, -1.42], ["Ga", 1.42, -1.42, 1.42], ["Ga", -1.42, 1.42, 1.42], ["Sb", -3.03, -3.03, -0.02], ["Sb", -3.04, -0.01, -3.04], ["Sb", 0.02, -3.04, 3.04], ["Sb", -3.03, 0.02, 3.03], ["Sb", 3.04, 3.04, -0.02], ["Sb", 0.02, 3.04, -3.04], ["Sb", 3.04, -0.01, 3.04], ["Sb", 3.04, -3.04, 0.02], ["Sb", -0.02, -3.04, -3.04], ["Sb", 3.04, 0.02, -3.04], ["Sb", -3.04, 3.04, 0.01], ["Sb", -0.02, 3.04, 3.04]]}, "notes": {"on all the methods": ["These values are for this defect alone, spread at random, with no clusters or precipitates. The higher concentrations may be far more than the crystal can dissolve.", "A charged defect comes with free carriers or with other defects that balance its charge, and their own scattering is left out, as is any heat that carriers conduct. For a shallow dopant, the free carriers can scatter more than the dopant does.", "The charge's pull on the ions is included only within the supercell. In 16 tests in r²SCAN, carrying it on to 11 Å by Coulomb's law typically raised the added resistivity by about 10% (from −4 to +21%), so it's probably a little low here, unless other charges screen that pull. The rates at the lowest frequencies typically rose by half, and at most nearly threefold, while some others fell. In 56 more tests it moved the lowest resonance by over 10% in about a tenth, and at most by a factor of two.", "Spin–orbit coupling is left out.", "In r²SCAN, the added resistivity at 1e20 per cm³ changes by 1.1% without the finest mesh of wavevectors, by relaxation times, and by 3.2% if the second neighbours' own force constants come from the strain alone.", "The pure crystal's band gap closes, or nearly so, at Γ in PBEsol. The supercells' k-points avoid Γ, and have a gap.", "The pure crystal's own force constants and scattering rates were calculated once beforehand, in 258 core-hours, which the runs below leave out.", "VASP prints its BRMIX warning once in a charged cell's first, rough run, since that starts from neutral atoms' density. That one is harmless."]}, "run_times": ["r²SCAN relaxation in VASP, 3 runs (64 to 216 atoms): 416 to 1,548 s each on 32 vCPUs (AMD EPYC, Intel Xeon).", "r²SCAN relaxation in VASP (64 atoms): 86 s on 16 vCPUs (AMD EPYC).", "r²SCAN force constants in VASP (64 atoms): 1,256 s on 16 vCPUs (AMD EPYC).", "the change in the force constants, and the supercell's stability, 4 runs: 1 to 2 s each on 4 vCPUs (AMD EPYC, Intel Xeon).", "r²SCAN force constants in VASP, 2 runs (216 atoms): 1,295 to 2,038 s each on 32 vCPUs (Intel Xeon).", "the T-matrix, and the Boltzmann equation in phono3py, 3 runs: 305 to 399 s each on 16 vCPUs (AMD EPYC, Intel Xeon).", "the scattering's phase shifts, for any resonances, 3 runs: 84 to 88 s each on 16 vCPUs (AMD EPYC, Intel Xeon).", "HSE06 relaxation in VASP (64 atoms): 571 s on 16 vCPUs (Intel Xeon).", "HSE06 force constants in VASP (64 atoms): 1,520 s on 16 vCPUs (AMD EPYC).", "PBEsol relaxation in VASP (64 atoms): 107 s on 16 vCPUs (AMD EPYC).", "PBEsol force constants in VASP (64 atoms): 231 s on 16 vCPUs (AMD EPYC)."]}